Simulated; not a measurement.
{"formula": "EuRh2", "space_group": "Fd-3m", "property": "relaxed structure and formation energy", "method": {"name": "r²SCAN", "program": "dft", "known_error": "On alloys and other crystals with few anions or none in our tests, it missed measured formation enthalpies by 0.05 eV per atom and volumes by 1.5% on average. Its competing phases and elements may have used one too. Put on one zero, their energies agreed within 0.13 meV per atom in nine of ten, but about one magnetic run in fifty ended in another state."}, "notes": ["A learned potential took the relaxation's first steps, and DFT finished it. No distortion of lower symmetry was looked for, except any that an order of spins or orbitals brings, so the crystal may be unstable against one.", "The hull is built from a list of measured and predicted phases of these elements, in the same method. Most of those were relaxed by a learned potential and then loosely by DFT, which in a few left the potential's cell as it was.", "In our tests the cohesive energies of 22 transition metals missed by 0.4 eV per atom on average, and a compound carries its elements' errors in proportion.", "The states at the Fermi level are averaged over about 0.1 eV.", "The formation energy is relative to distorted bcc Eu (antiferromagnetic in r²SCAN) and fcc Rh.", "Our list of phases has no other structure of this formula, so none was compared.", "r²SCAN puts Eu's filled 4f levels too high, which narrows the gap of a compound of divalent Eu or closes it, and its volume can be 5% too small. It also binds trivalent Eu too weakly, by about 0.6 eV for each Eu atom beyond its usual error, in our test against measurement.", "r²SCAN can give a metal moments that are too large, or that the real one lacks, and can choose the wrong order."], "structure": {"origin_choice": 2, "cell": {"a": 7.591}, "sites": [["Eu", "8a", 0.125, 0.125, 0.125], ["Rh", "16d", 0.5, 0.5, 0.5]], "relaxed_in": "r²SCAN", "before_relaxation": {"source": "a measured one from the Crystallography Open Database", "space_group": "Fd-3m", "origin_choice": 2, "cell": {"a": 7.522}, "sites": [["Eu", "8a", 0.125, 0.125, 0.125], ["Rh", "16d", 0.5, 0.5, 0.5]]}}, "values": {"formation_energy_eV_per_atom": -0.501, "energy_above_hull_meV_per_atom": 0, "cohesive_energy_eV_per_atom": 4.86, "band_gap_eV": 0.0, "states_at_fermi_level_per_eV_per_atom": 1.68, "unenhanced_sommerfeld_coefficient_mJ_per_K2_per_mol_of_atoms": 3.97, "density_g_per_cm3": 10.87, "volume_Å3_per_atom": 18.22, "magnetic_order": "ferromagnetic", "kind_of_order_is_decided_in_this_method": true, "net_moment_μB_per_formula_unit": 6.23, "dimensions_of_bonding": 3, "is_polar": false, "nearest_neighbours_Å": {"Rh–Rh": 2.68, "Eu–Rh": 3.15}, "neighbours": {"Eu": "12 Rh at 3.15 Å and 4 Eu at 3.29 Å", "Rh": "6 Rh at 2.68 Å and 6 Eu at 3.15 Å [icosahedron]"}, "lowest_mixture_of_other_formulas": [{"formula": "EuRh3", "space_group": "P6_3/mmc", "share_of_atoms": 0.778, "formation_energy_eV_per_atom": -0.353, "structure_is_by_analogy": true}, {"formula": "Eu5Rh3", "space_group": "I4/mcm", "share_of_atoms": 0.222, "formation_energy_eV_per_atom": -0.408, "structure_is_by_analogy": true}], "energy_above_that_mixture_meV_per_atom": -135}, "measured": ["Measured at an unlisted temperature: a = 7.522 Å (Revue de Chimie Minerale 20, 449, 1983; COD 1524593). The relaxed volume is 2.8% larger.", "Measured: volume 17.73 Å³/atom (diffraction)."], "notes_on_the_results": {"notes": ["The relaxed crystal is itself among the listed phases, one from the Materials Project, and the Materials Project or the COD lists a sample in its space group."]}, "run_times": {"relaxation_and_ground_state": ["r²SCAN single point, 10 runs (spin-polarised): from 8 s to 54 s (both of those: 6 atoms, 7×7×7 k-mesh, light settings) on 4 vCPUs, summing to 3.3 min.", "r²SCAN single point, 3 runs (12 atoms, spin-polarised): from 9 s (216 k-points, light settings) to 26 s (256 k-points, light settings) on 16 vCPUs (AMD EPYC), summing to 47 s.", "r²SCAN relaxation (6 atoms, 7×7×7 k-mesh, spin-polarised, 4 steps): 13 s on 4 vCPUs (AMD EPYC).", "r²SCAN relaxation (12 atoms, 512 k-points, spin-polarised, 4 steps): 31 s on 16 vCPUs (AMD EPYC).", "r²SCAN single point, 3 runs (6 atoms, 7×7×7 k-mesh, spin-polarised, light settings): 31 to 63 s each on 4 vCPUs, summing to 2.2 min.", "r²SCAN single point with band energies (6 atoms, 1,024 k-points, bands at 72 k-points, spin-polarised): 20 s on 4 vCPUs (AMD EPYC).", "Together these used 45 vCPU-minutes."]}}